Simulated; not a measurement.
{"series": "C in place of O, in a stack of amorphous SiO₂ between Mo(110) electrodes with 1.8 more O per nm², by its depth", "what_changes": "its depth", "about": "These values are gathered from the members' own records, and the series may have further members that aren't given here. A pair of members is compared in the methods that have both. The methods disagree on it if two put it in opposite orders, each by more than any stated margin, and it's otherwise too close to tell if one is within that margin. Signs are counted likewise. A percentage is null where the mean size is within the margin. Agreement between methods doesn't show that they're right.", "quantities": [{"quantity": "the formation energy at the electrode's Fermi level, with atoms from their elements, in eV", "methods_and_checks": ["Plane-wave PAW DFT, with waves that fade out about a cutoff of 510 eV and end at 561, a shifted 2×2×1 k-mesh and 0.2 eV of Gaussian smearing, extrapolated to none. The meta-GGA r²SCAN relaxed all the atoms, and so did the screened hybrid HSE06 for a defect that was put over 3.5 Å into the oxide. The other values, with the meta-GGA LAK's and the GGA PBEsol's, are single points on r²SCAN's structures. Each functional's last run had a search for lower electronic states, and a free spin unless a note says otherwise. A hybrid gives the oxide the widest gap of these, and is the least suited to the metal. Against 10 measured barriers for electrons, in stacks with stoichiometric interfaces, HSE06 was 1.34 eV off on average (42% of their size), mostly too low. That failed our check, as it did no better between like cases than predicting no change. Against 8 measured barriers for electrons, in stacks with oxidised interfaces, HSE06 was 0.80 eV off on average (25% of their size), mostly too low. That failed our check, as it did no better between like cases than predicting no change. A defect's shift of the barrier had the measured sign in 9 of 9 cases in HSE06, as a median over sites, though 7 of those medians were under 0.1 eV. No formation energy or size of a shift was checked. The members also differ in their sites' own bonding. The cell is neutral, so any charge on the defect comes from the electrodes, whose Fermi level sets it. Every value is for this cell's 8.9 × 10¹³ defects per cm², with no correction to a lone defect. Inside the oxide that density favours smaller charges, lowers a positive defect's levels and raises a negative one's. No value has vibrations or temperature. "], "members": [{"member": "1.4 Å from the electrode's outer plane at interface 1, where O193 had two Mo and one Si", "note": "In r²SCAN the bonding also changed over 5 Å from the defect (Mo7–O154 and Mo11–O122), which is particular to this model, and the bands' shifts include that dipole. ", "HSE06": 3.43, "LAK": 3.7, "r²SCAN": 3.7, "PBEsol": 3.67}, {"member": "9.0 Å from the electrode's outer plane at interface 1, in the amorphous SiO₂, where O148 had two Si", "note": "Its charge state is 0 in HSE06, LAK and r²SCAN. In r²SCAN the bonding also changed over 5 Å from the defect (Mo7–O154 and Mo11–O122), which is particular to this model, and the bands' shifts include that dipole. ", "HSE06": 8.04, "LAK": 7.87, "r²SCAN": 7.98}], "agreement": {"margin": 0.05, "all methods": {"on_each_member's_sign": {"agree": 2, "disagree": 0}, "on_each_pair's_order": {"agree": 1, "disagree": 0}}, "LAK against HSE06": {"on_each_member's_sign": {"agree": 2, "disagree": 0}, "on_each_pair's_order": {"agree": 1, "disagree": 0}, "mean_difference": 0.05, "mean_absolute_difference_as_percent_of_the_mean_size": 3.8, "mean_absolute_difference_in_changes_between_members_as_percent_of_their_mean_size": 9.5}, "r²SCAN against HSE06": {"on_each_member's_sign": {"agree": 2, "disagree": 0}, "on_each_pair's_order": {"agree": 1, "disagree": 0}, "mean_difference": 0.105, "mean_absolute_difference_as_percent_of_the_mean_size": 2.9, "mean_absolute_difference_in_changes_between_members_as_percent_of_their_mean_size": 7.2}}}]}